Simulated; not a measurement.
{"formula": "Ag4SiO4", "space_group": "P4_2/n", "property": "point defect", "of": {"defect": "interstitial O"}, "method": {"name": "HSE06 supercell at one k-point, with the atoms held where r²SCAN left them after a search in PBEsol, and corrected for its size", "program": "VASP 6.6.1, with our DFT code for the band gap and the permittivities, and pydefect 0.10.1 for the correction", "known_error": "This sort of defect wasn't checked systematically, but donors' levels deeper than 0.1 eV were 0.3 eV from measured ones on average, and anion vacancies' 0.5 eV."}, "notes": ["Charges from +2 to −2 were calculated, in a supercell of 72 atoms whose images lie 10.5 Å apart. There, at one mean-value k-point, away from Γ, VASP relaxed 20 defect structures with PBEsol, and then, with r²SCAN, the best at each charge that the defect held. A relaxation stops, often at its first step in the second functional, once it is predicted to gain under 4 meV more in the first or 8 meV in the second, and that gain is counted. One that runs out of steps may have up to 50 meV left. The size correction (after Kumagai and Oba) uses a static permittivity of 8.6 to 9.1 by axis.", "Each charge's spin was chosen at a k-point that splits degenerate levels, and in PBEsol unless another came close there, so a higher one may be the true one. Only its likeliest places were calculated, so a lower one may have been missed. Only the nearest neighbours are listed, so longer bonds may be left out.", "The remaining notes are on the crystal's structure and ground state.", "r²SCAN puts Cu's and Ag's filled d levels too high, so such a compound's gap is typically 0.8 to 1.5 eV too narrow, and can close."], "caution": "Some of these results are doubtful; see the notes after them.", "values": {"host_band_gap_eV": 1.85, "stable_charges": [1, 0, -1], "transition_levels": [{"charges": "+1/0", "above_valence_band_eV": 0.32, "below_conduction_band_eV": 1.53}, {"charges": "0/-1", "above_valence_band_eV": 1.29, "below_conduction_band_eV": 0.56}]}, "structure": {"origin_choice": 2, "cell": {"a": 7.415, "c": 4.758}, "sites": [["Ag", "8g", 0.0733, 0.6389, 0.208], ["Si", "2a", 0.25, 0.25, 0.25], ["O", "8g", 0.0794, 0.1871, 0.0549]], "relaxed_in": "r²SCAN", "starting_structure": "a measured one from the Crystallography Open Database"}, "ground_state": {"method": "r²SCAN", "program": "our DFT code", "energy_above_hull_meV_per_atom": 0, "magnetic_order": "none"}, "notes_on_the_results": {"notes": ["VASP then ran HSE06 on four of the defect's structures and on the perfect cell, with the atoms held. Those are the states that were stable in r²SCAN or might become so, and the hybrid hasn't tested any other charge. The valence-band top is the perfect cell's highest level, moved by r²SCAN's step from its k-point to the true top, and the gap of 1.8 eV is HSE06's by our DFT code.", "As the Fermi level rises through the gap, the defect's charge goes from +1 to 0, then −1. (+1/0) lies 0.32 eV above the valence-band top and 1.53 eV below the conduction-band bottom. (0/−1) lies 1.29 eV above the valence-band top and 0.56 eV below the conduction-band bottom.", "Counting from the valence-band top, the study from r²SCAN's energies, in the same gap, has (+1/0) at 0.70 eV; (0/−1) at 1.42 eV.", "At a charge of −1, with one unpaired electron and 67% of the atoms' spin on one O and one Ag, it has 4 Ag at 2.02 to 2.26 Å. At a charge of 0, with two unpaired electrons and 68% of the atoms' spin on one O and two Ag, it has 4 Ag at 2.05 to 2.32 Å. At a charge of +1, with three unpaired electrons and 52% of the atoms' spin on one O and two Ag, it has 4 Ag at 2.12 to 2.23 Å.", "Not every starting structure settled in the search for a distortion that traps a hole at a charge of −2, so a lower state at a charge of −1 may have been missed.", "In r²SCAN another spin lay about as low at a charge of +1 and 0. The hybrid wasn't run with that spin, so such a charge may be more stable than it seems here."]}, "run_times": {"this_property": ["Our DFT code, r²SCAN single point (18 atoms, 45 k-points): 9 s on 4 vCPUs (AMD EPYC).", "Our DFT code, HSE06 single point with band energies (18 atoms, 54 k-points, bands at 2 k-points): 82 s on 16 vCPUs (AMD EPYC).", "Our DFT code, r²SCAN single point with band energies (18 atoms, 64 k-points, bands at 4 k-points): 10 s on 4 vCPUs (AMD EPYC).", "Our DFT code, r²SCAN DFPT Γ-point phonons, permittivity and Born charges with their ground state (18 atoms, 90 k-points, further k-points of its own for the field's response): 4.6 min on 4 vCPUs (Intel Xeon 6975P-C).", "pydefect, finite-size charge corrections, 30 runs: 2 to 5 s each on 4 vCPUs (AMD EPYC), summing to 76 s.", "Its runs, timed or not, include those on the perfect crystal, and the semilocal search for the defect's structures."]}}